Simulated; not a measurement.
{"formula": "HgZn2S3", "space_group": "Fdd2", "property": "large polarons", "method": {"name": "r²SCAN, by Fröhlich's model and Feynman's solution of it, from the band masses, the Born charges and the vibrations at Γ", "program": "dft", "known_error": "In our tests on six simple semiconductors and halides, the electrons' coupling lay within 20% of the value that follows from measurements in five (listed by Devreese, arXiv:cond-mat/0004497) and was half of it in CuCl (whose measured phonon we took from memory), and holes, edges of d or f bands and compounds of Pb, Bi or Po weren't tested."}, "notes": ["Spin–orbit coupling is left out. Where an edge is made of the levels of Hg, other than s levels, it can change that carrier's mass severalfold, and the other values change with the mass.", "Masses are in electron masses, at the polar phonons' energy from each band edge, and α is the Fröhlich coupling. The model leaves out short-range forces, which can trap a carrier whatever its α.", "The remaining notes are on the crystal's structure and ground state.", "The gap in r²SCAN is typically 20 to 30% too narrow, by our tests."], "caution": "Some of these results are doubtful; see the notes after them.", "structure": {"cell": {"a": 7.88, "b": 23.652, "c": 11.056}, "sites": [["Hg", "16b", 0.0033, 0.1707, 0], ["Zn", "8a", 0, 0, 0.4993], ["Zn", "8a", 0, 0, 0.9994], ["Zn", "16b", 0.0003, 0.165, 0.4996], ["S", "16b", 0.0012, 0.2584, 0.1338], ["S", "16b", 0.0161, 0.4207, 0.6224], ["S", "16b", 0.0174, 0.0824, 0.617]], "relaxed_in": "r²SCAN", "starting_structure": "a calculated one from the Alexandria database"}, "values": {"electron_frohlich_coupling": 0.618, "electron_polaron_binding_meV": 19, "electron_polaron_mass_m_e": 0.17, "hole_frohlich_coupling": 1.36, "hole_polaron_binding_meV": 42, "hole_polaron_mass_m_e": null, "mean_longitudinal_polar_phonon_meV": 30}, "ground_state": {"method": "r²SCAN", "program": "dft", "energy_above_hull_meV_per_atom": 21, "magnetic_order": "none"}, "notes_on_the_results": {"notes": ["ε∞ is 6.40 and ε₀ is 11.7, and 1/ε∞ − 1/ε₀, as a mean over directions, is 0.0711. The longitudinal polar modes that screen most lie between 8 and 41 meV. One mean stands for them only roughly.", "Electrons, at Γ: the conductivity mass is 0.16, and α uses ⟨√m⟩² = 0.15. Summed over the polar modes, α is 0.62, and with a mean phonon of 30 meV the length √(ħ/2mω) is 28.8 Å. The polaron is bound by 18.6 meV, and its mass is 0.17.", "Holes, at Γ: the conductivity mass is 0.85, and α uses ⟨√m⟩² = 0.75, over 2 bands. Summed over the polar modes, α is 1.36, and with a mean phonon of 30 meV the length √(ħ/2mω) is 13.1 Å. The polaron is bound by 41.6 meV, and its mass is 1.1. By direction and band, the masses run from about 0.17 to 2.5 or more, so one mass stands for them only roughly. The band is no ellipsoid, and by a rough estimate its warping could change the polaron's mass by a tenth to a fifth. By another interpolation of the bands, summed over the whole zone with any other valleys, the conductivity mass is about 0.77 instead, so the polaron's mass counts as no value.", "Each band within 0.12 eV of an edge is calculated out to 0.4 Å⁻¹ from it, and interpolated smoothly between the calculated directions. The conductivity mass is from the carriers' mean squared speed in those bands, by Boltzmann's weights. Their kT is set to two fifths of the phonons' energy, so that a parabolic band's current would be carried at that energy.", "For the coupling and the range of masses, a band is taken as a parabola in each direction, which understates α and the polaron's mass where it flattens further out. Where it doesn't reach the phonons' energy, the parabola is fitted where it comes nearest to that, and is rough. In the coupling, a split-off band counts by its Boltzmann factor at 300 K, or is left out if it's over 0.04 eV away and flat in some direction. A polaron's mass is the conductivity mass times the factor that Feynman's whole solution gives for the ellipsoid that best fits its band.", "With so narrow a calculated gap, ε∞ and a light band's mass can be far off, and the polarons' values with them."]}, "run_times": {"this_property": ["r²SCAN DFPT Γ-point phonons, permittivity and Born charges with their ground state (24 atoms, 48 k-points, further k-points of its own for the field's response): 6.1 min on 16 vCPUs (AMD EPYC).", "r²SCAN single point with band energies (24 atoms, 25 k-points, bands at 56 k-points): 29 s on 16 vCPUs (AMD EPYC).", "Together these used 1.8 vCPU-hours."]}}